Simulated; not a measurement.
{"material": "amorphous Al₆₀La₄₀ oxynitride with 44% N", "family": "silicate glasses and oxynitrides", "design": {"base": "Al", "second": "La", "second_percent": 40, "third": null, "third_percent": 0, "fourth": null, "fourth_percent": 0, "nitrogen": 44}, "nominal_atomic_percent": {"Al": 26.91, "La": 17.94, "N": 24.26, "O": 30.88}, "method": "The learned potential PET-MAD-S 1.6 cooled 6 melts of about 97 atoms (starting temperature 3300 to 4000 K) at 73 to 87 K/ps, with its pressure corrected to DFT's, to 45% of their starting temperature, and then to 300 K in a few ps. r²SCAN+rVV10 then relaxed each glass's atoms and volume at 0 K. Springs kept the hot anions from pairing. So fast a quench leaves more disorder than a real glass has, and the composition may really crystallise or unmix. VASP then calculated the cells in r²SCAN+rVV10 at one k-point, without spin. A learned potential proposes how the ions follow a strain or a field, and directions in which it slides are pinned. That can leave one cell's modulus a fifth too high. The moduli are Voigt's averages, an upper bound. Neighbours are counted within 1.32 times the cation's usual distance to its three nearest anions, and their means are over the cations. The mean bond length averages each kind of bond's median. The formation energy is from the elements' crystals and molecules, with no correction. The electrons' responses are plain r²SCAN's. The spectrum is of independent electrons on a finer mesh, with the empty bands raised by HSE06's shift. Tauc's line is fitted where α is 30,000 to 200,000 per cm, and no gap is given where it ends well below the cells' lowest transitions. The index is at 633 nm, from ε∞ in a finite field, with that spectrum's dispersion.", "check_against_measurements": {"summary": "Against measurements on dense films and bulk glasses of oxides and oxynitrides, this method's mean error, and its root-mean-square error in a change, were: density 1% low and 5% (45 cases); Young's modulus 18% low and 21% (29 cases); index 1% high and 3% (34 cases); dielectric constant κ 3% low and 37% (76 cases); Tauc gap 13% low and 23% (31 cases, and 1 with no value). Over amorphous materials of all sorts, they were 1% high and 2% for 50 bond lengths, and 1% high and 13% for 53 coordination numbers. No formation energy or thermal conductivity was compared.", "properties": {"density": {"bar": "met", "least_change_taken_as_resolved": "12%"}, "Young's modulus": {"bar": "missed, with an error in a change of 21% (23% among films), against a bar of 11% and 64% for predicting no change", "least_change_taken_as_resolved": "26%"}, "refractive index": {"bar": "missed, with an error in a change of 4.1% among films, against a bar of 3.5% and 19% for predicting no change", "least_change_taken_as_resolved": "7%"}, "dielectric constant κ": {"bar": "missed, with an error in a change of 37% (45% among films), against a bar of 15% and 90% for predicting no change", "least_change_taken_as_resolved": "57%"}, "Tauc gap": {"bar": "missed, with an error in a change of 23%, against a bar of 9% and 39% for predicting no change", "least_change_taken_as_resolved": "26%"}, "mean bond length": {"bar": "missed, with an error in a change of 2.7% among films, against a bar of 2% and 22% for predicting no change", "least_change_taken_as_resolved": "4%"}, "mean coordination number": {"bar": "missed, with an error in a change of 13% (15% among films), against a bar of 10% and 69% for predicting no change", "least_change_taken_as_resolved": "17%"}}}, "known_limit": "In the comparison with measurements, five of nine films with much La or Zr had a calculated κ of 1.6 to 1.8 times the measured one, though two of LaLuO₃ had a third too little. So a rise in κ that comes from adding either may not be real.", "density_g_per_cm3": {"mean": 4.723, "standard_error": 0.028, "cells": 6}, "youngs_modulus_gpa": {"mean": 110.257, "standard_error": 3.327, "cells": 6}, "refractive_index": {"mean": 2.104, "standard_error": 0.004, "cells": 4}, "static_dielectric_constant": {"mean": 18.068, "standard_error": 0.518, "cells": 4}, "tauc_gap_ev": {"mean": 3.833, "standard_error": 0.047, "cells": 4}, "mean_coordination": {"mean": 4.981, "standard_error": 0.029, "cells": 6}, "mean_bond_length_angstrom": {"mean": 2.198, "standard_error": 0.006, "cells": 6}, "formation_energy_ev_per_atom": {"mean": -2.5, "standard_error": 0.007, "cells": 6}, "neighbours": {"Al": {"N": {"number": 2.299, "median_distance_angstrom": 1.868}, "O": {"number": 1.701, "median_distance_angstrom": 1.8}}, "La": {"N": {"number": 2.352, "median_distance_angstrom": 2.584}, "O": {"number": 4.095, "median_distance_angstrom": 2.502}}, "N": {"Al": {"number": 2.542, "median_distance_angstrom": 1.868}, "La": {"number": 1.739, "median_distance_angstrom": 2.584}}, "O": {"Al": {"number": 1.483, "median_distance_angstrom": 1.8}, "La": {"number": 2.389, "median_distance_angstrom": 2.502}}}, "spectrum": {"note": "Near and below the gap it includes the defect states that so fast a quench leaves.", "photon_energy_ev": [2.8, 3.3, 3.8, 4.3, 4.8, 5.3, 5.8, 6.3, 6.8], "epsilon_2": [0.0, 0.001, 0.074, 0.297, 0.963, 1.996, 2.97, 3.471, 3.941]}, "notes_on_the_results": {"remarks": ["HSE06's highest filled and lowest empty levels at Γ, which may be a defect's, lie 3.58, 3.71, 3.42, 3.11 eV apart in the cells. It puts the six levels on each side of the gap 0.91 eV further apart, on average, than r²SCAN does.", "Tauc's line is fitted to the cells' mean r²SCAN spectrum of independent electrons, raised by that much, where α is 30,000 to 200,000 cm⁻¹. α first reaches 10,000 cm⁻¹ at 4.00 eV and 100,000 cm⁻¹ at 4.85 eV.", "The cells' own indices are 2.103, 2.100, 2.115, 2.098, and those cells' mean density is 4.732 g/cm³."]}, "run_times": ["melt and quench on the learned potential PET-MAD-S 1.6 (with VASP's single points, to correct its pressure), 6 runs (96 to 98 atoms): 2,959 to 7,155 s each on 4 vCPUs (AMD EPYC, Intel Xeon).", "r²SCAN+rVV10 relaxation in VASP, 6 runs (96 to 98 atoms): 508 to 1,151 s each on 16 vCPUs (AMD EPYC, Intel Xeon).", "r²SCAN response to a field in VASP, 4 runs (96 to 98 atoms): 2,121 to 3,427 s each on 16 vCPUs (AMD EPYC).", "r²SCAN+rVV10 force constants in VASP, 4 runs (96 to 98 atoms): 994 to 1,428 s each on 16 vCPUs (AMD EPYC).", "r²SCAN+rVV10 elastic constants in VASP, 6 runs (96 to 98 atoms): 945 to 1,803 s each on 16 vCPUs (AMD EPYC, Intel Xeon).", "HSE06 levels in VASP, 4 runs (96 to 98 atoms): 234 to 393 s each on 16 vCPUs (AMD EPYC, Intel Xeon).", "r²SCAN optical spectrum in VASP, 4 runs (96 to 98 atoms): 562 to 1,190 s each on 16 vCPUs (AMD EPYC, Intel Xeon)."]}